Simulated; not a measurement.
{"formula": "CoNi2", "space_group": "C2/m", "property": "electric field gradients and quadrupole couplings", "method": {"name": "r²SCAN", "program": "our DFT code", "known_error": "In our tests on 74 crystals, none a known magnet or with a U, 83 quadrupole couplings lay typically 10% from the measured ones, but small ones can be far off, and in four salts with nearly degenerate d orbitals Fe's Mössbauer splittings were mostly 1.6 to 3 times too large."}, "notes": ["The gradients are for atoms at rest. Vzz is the tensor's principal value of largest size. A coupling is the size of eQVzz/h, for the isotope's tabulated quadrupole moment Q (Stone, IAEA, INDC(NDS)-0833, 2021). A site's number counts its element's sites in the structure's order.", "The gradients are those of the magnetic state, whose order, uneven filling of the orbitals or slight distortion can give a site a gradient or an asymmetry that the structure's symmetry forbids. Where it makes a site's atoms differ, the largest is given. An NQR line leaves out the hyperfine field of that order, which would split it.", "The remaining notes are on the crystal's structure and ground state.", "r²SCAN puts the magnetic metals Cr, Fe and Co too low in energy beside many of their compounds, so one that has been made can seem unstable, most of all where that element is among its competing phases.", "r²SCAN can give a metal moments that are too large, or that the real one lacks, and can choose the wrong order."], "caution": "Some of these results are doubtful; see the notes after them.", "values": {"sites": {"Co": {"Vzz_1e21_V_per_m2": -1.48, "asymmetry": 0.89, "Vzz_axis": "along b", "isotope": "59Co", "quadrupole_coupling_size_MHz": 15.0, "highest_NQR_line_MHz": 2.95}, "Ni1": {"Vzz_1e21_V_per_m2": -1.04, "asymmetry": 0.58, "isotope": "61Ni", "quadrupole_coupling_size_MHz": 4.09, "highest_NQR_line_MHz": 2.15}, "Ni2": {"Vzz_1e21_V_per_m2": 0.81, "asymmetry": 0.78, "isotope": "61Ni", "quadrupole_coupling_size_MHz": 3.18, "highest_NQR_line_MHz": 1.75}}}, "structure": {"cell": {"a": 7.703, "b": 3.503, "c": 4.915, "beta": 107.06}, "sites": [["Co", "4i", 0.1688, 0, 0.0823], ["Ni", "4i", 0.1682, 0, 0.583], ["Ni", "4i", 0.499, 0, 0.2483]], "relaxed_in": "r²SCAN", "starting_structure": "a calculated one from the Alexandria database"}, "ground_state": {"method": "r²SCAN", "program": "our DFT code", "energy_above_hull_meV_per_atom": 15, "magnetic_order": "ferromagnetic"}, "notes_on_the_results": {"notes": ["By Löwdin's projections, Co's d orbitals hold 7.74 electrons, and dxy + dx²−y² − (dxz + dyz)/2 − dz² is −0.05, with z along the axis of Vzz. These counts move charge from anions to cations, so they compare only between sites with like neighbours, and to about 0.03 electron. A positive imbalance makes Vzz more positive, but uneven p orbitals, which aren't counted, often outweigh it.", "The gradient at Ni1 and Ni2 is less sure than the known error says. In our repeats of gradients over 0.3 × 10²¹ V/m² that passed our other checks, our DFT code's and VASP's sizes differed by over a quarter at 17 of 48 sites of Ni and 12 of 44 of Ir, against 4% of all others.", "At Ni1 and Ni2, a coarser mesh of k-points may change the gradient by up to a quarter, or by 0.04 × 10²¹ V/m² where it is small.", "Where the asymmetry is near 1, Vzz's sign and axis say little.", "The remaining notes are on the crystal's structure and ground state.", "Another structure of this formula, one from Alexandria in space group Immm, lies 9 meV per atom below the crystal."]}, "run_times": {"this_property": ["Our DFT code, r²SCAN single point with electric field gradients, 2 runs (6 atoms, spin-polarised): 1.9 min (3,240 k-points) and 3.6 min (6,480 k-points) on 16 vCPUs (AMD EPYC).", "Our DFT code, r²SCAN single point (6 atoms, 1,600 k-points, spin-polarised): 64 s on 16 vCPUs (AMD EPYC).", "Together these used 1.8 vCPU-hours."]}}